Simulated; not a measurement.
{"formula": "RaLaZnRuO6", "space_group": "Cm", "property": "refractive index and optical absorption", "method": {"name": "r²SCAN by independent particles, moved to HSE06's gap, without excitons, local fields, phonons or spin–orbit coupling", "program": "dft", "known_error": "We have no test on magnets, and in our tests on 54 other crystals with direct gaps over 1.2 eV, it missed the refractive index measured below the gap by 3% on average."}, "notes": ["In a magnet one shift for all transitions is crude, and those within an ion's own shell, which colour many such crystals, are missing. r²SCAN misplaces the f levels of La, so the transitions from or to them are unreliable.", "Spin–orbit coupling, which is left out, may change the gap and this spectrum.", "The onsets share the error of HSE06's gap. In our one test on a magnet of a 4d or 5d metal HSE06's gap was about 2 eV wider than the measured one, and in 44 magnetic insulators of 3d metals it missed by 0.7 eV on average.", "The remaining notes are on the crystal's structure and ground state.", "Nearly all the compounds of Ra from which the hull is built are copies of like elements' compounds, so a missing competing phase is likelier than usual.", "With spin–orbit coupling a gap in r²SCAN is usually too narrow, so it needn't be nearer the real one than the gap without.", "The magnetic orders were compared without spin–orbit coupling, which is strong on Ru, and can change which is lowest.", "r²SCAN can choose the wrong magnetic order, or give one to a crystal that really has none."], "caution": "The crystal's structure or ground state is in some doubt; see the notes after the results.", "structure": {"cell": {"a": 9.814, "b": 5.715, "c": 5.728, "beta": 125.33}, "sites": [["Ra", "2a", 0, 0, 0], ["La", "2a", 0.4991, 0, 0.511], ["Zn", "2a", 0.7472, 0, 0.2494], ["Ru", "2a", 0.2489, 0, 0.7468], ["O", "2a", 0.0087, 0, 0.4736], ["O", "2a", 0.4906, 0, 0.0718], ["O", "4b", 0.2179, 0.2583, 0.9389], ["O", "4b", 0.2836, 0.2273, 0.5254]], "relaxed_in": "r²SCAN", "starting_structure": "a guess, made by putting other elements into another crystal's structure, with its cell estimated from like compounds, by learned potentials and a fit to DFT's volumes"}, "values": {"refractive_index_at_long_wavelengths": 2.39, "electronic_permittivity": 5.72, "refractive_index_at_589_nm": 2.56, "refractive_index_at_589_nm_by_polarisation": {"at 37° from c": 2.54, "at 29° from a": 2.55, "at 35° from b": 2.59}, "birefringence_at_long_wavelengths": 0.025, "birefringence_at_589_nm": 0.05, "abbe_number": null, "onset_of_direct_absorption_at_1_per_μm_eV": 2.69, "onset_above_band_gap_eV": 0.1, "onset_of_direct_absorption_at_10_per_μm_eV": 2.94, "direct_absorption_at_589_nm_per_μm": 0, "efficiency_of_an_ideal_solar_cell_0.5_μm_thick_by_direct_absorption_percent": 8.9}, "ground_state": {"method": "r²SCAN", "program": "dft", "energy_above_hull_meV_per_atom": 54, "magnetic_order": "antiferromagnetic"}, "notes_on_the_results": {"notes": ["Every transition is moved up by 1.25 eV, which makes the least direct gap 2.62 eV, as in HSE06. The band gap in HSE06 is 2.59 eV, and without phonons nothing is absorbed between the two.", "The transition across r²SCAN's least direct gap is weak: its Kane energy 2|p|²/m is 0.01 eV, as a mean over polarisations. That is summed over the 2 transitions within about 0.03 eV of the lowest. No transition at that point up to 3.0 eV higher has a mean Kane energy of 1 eV.", "Some polarisation reaches 1 per μm at 2.66 eV, and at 2.74 eV all of them do, a spread of 0.08 eV. The first polarisation lies at 48° from c and the last at 13° from a, 84° apart.", "Up to 10 eV, the mean ε₂, smoothed by 0.1 eV, has 5 peaks, of which the lowest in energy and the most prominent are 3.2 at 3.1 eV, 5.4 at 4.5 eV, 5.2 at 5.7 eV and 5.4 at 6.6 eV.", "The mean index rises by 0.2083 from 656 to 486 nm, for an Abbe number of 7.5, which doesn't count, since the crystal absorbs at or near those wavelengths.", "Sunlight (AM1.5G) offers 5.2 mA/cm² above the band gap of 2.59 eV, of which a film 500 nm thick on a mirror, with no reflection at its front, absorbs 4.3. With only the radiative loss of a perfect absorber with that gap, a film's efficiency would be 8.9%.", "The remaining notes are on the crystal's structure and ground state.", "Without a U, the gap in r²SCAN of a compound with moments on an open d shell can be several times too narrow."]}, "run_times": {"this_property": ["HSE06 single point with band energies (20 atoms, 36 k-points, bands at 10 k-points, spin-polarised): 44 s on 32 vCPUs (AMD EPYC).", "r²SCAN single point with independent-particle optics, 2 runs (20 atoms, 150 k-points, spin-polarised): 95 s (1 k-point for the optics, 70 empty bands) and 36 min (102 empty bands, k·p interpolation between the k-points) on 16 vCPUs (Intel Xeon).", "Together these used 10 vCPU-hours."]}}